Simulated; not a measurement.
{"formula": "CaAu6In", "space_group": "Amm2", "property": "electric field gradients and quadrupole couplings", "method": {"name": "r²SCAN", "program": "dft", "known_error": "These runs use's own PAW data, which differ from the ground state's."}, "notes": ["The gradients are for atoms at rest. Vzz is the tensor's principal value of largest size. A coupling is the size of eQVzz/h, for the isotope's tabulated quadrupole moment Q (Stone, IAEA, INDC(NDS)-0833, 2021). A site's number counts its element's sites in the structure's order.", "Spin–orbit coupling is left out, which can move the gradients at and beside Au and In. In our tests it moved some heavy elements' by next to nothing, and Bi's in Bi₂Se₃ by over half."], "caution": "Some of these results are doubtful; see the notes after them.", "structure": {"cell": {"a": 4.729, "b": 6.715, "c": 9.722}, "sites": [["Ca", "2a", 0, 0, 0], ["Au", "2a", 0, 0, 0.4476], ["Au", "2b", 0.5, 0, 0.8126], ["Au", "4d", 0, 0.2136, 0.7257], ["Au", "4e", 0.5, 0.2169, 0.5478], ["In", "2b", 0.5, 0, 0.2735]], "relaxed_in": "r²SCAN", "starting_structure": "a calculated one from the Alexandria database"}, "values": {"sites": {"Ca": {"Vzz_1e21_V_per_m2": -0.79, "asymmetry": 0.1, "isotope": "43Ca", "quadrupole_coupling_size_MHz": 0.779, "highest_NQR_line_MHz": 0.167}, "Au1": {"Vzz_1e21_V_per_m2": 5.6, "asymmetry": 0.5, "Vzz_axis": "along b", "isotope": "197Au", "quadrupole_coupling_size_MHz": 74.0, "highest_NQR_line_MHz": 38.5}, "Au2": {"Vzz_1e21_V_per_m2": 2.63, "asymmetry": 0.01, "Vzz_axis": "along b", "isotope": "197Au", "quadrupole_coupling_size_MHz": 34.8, "highest_NQR_line_MHz": 17.4}, "Au3": {"Vzz_1e21_V_per_m2": 16.5, "asymmetry": 0.28, "Vzz_axis": "towards a neighbouring Ca", "isotope": "197Au", "quadrupole_coupling_size_MHz": 218, "highest_NQR_line_MHz": 110}, "Au4": {"Vzz_1e21_V_per_m2": 1.99, "asymmetry": 0.76, "Vzz_axis": "at 68° to its shortest bond (to In)", "isotope": "197Au", "quadrupole_coupling_size_MHz": 26.3, "highest_NQR_line_MHz": 14.3}, "In": {"Vzz_1e21_V_per_m2": 6.75, "asymmetry": 0.78, "isotope": "115In", "quadrupole_coupling_size_MHz": 126, "highest_NQR_line_MHz": 19.9}}}, "ground_state": {"method": "r²SCAN", "program": "dft", "energy_above_hull_meV_per_atom": 70, "magnetic_order": "none"}, "notes_on_the_results": {"notes": ["At Au2, a coarser mesh of k-points changes the gradient by 10%.", "At Au4, a coarser mesh of k-points changes the gradient by 12%.", "By Löwdin's projections in the DFT code, Au1's d orbitals hold 9.73 electrons, and dxy + dx²−y² − (dxz + dyz)/2 − dz² is −0.02, with z along the axis of Vzz; Au2's d orbitals hold 9.73 electrons, and dxy + dx²−y² − (dxz + dyz)/2 − dz² is −0.02, with z along the axis of Vzz; Au3's d orbitals hold 9.73 electrons, and dxy + dx²−y² − (dxz + dyz)/2 − dz² is +0.03, with z along the axis of Vzz. These counts move charge from anions to cations, so they compare only between sites with like neighbours, and to about 0.03 electron. A positive imbalance makes Vzz more positive, but uneven p orbitals, which aren't counted, often outweigh it.", "The gradient at Au1, Au2, Au3 and Au4 is less sure than the known error says. Those of linear gold(I) were 11 to 38% too small, and those of square-planar gold(III) up to 1.9 mm/s off, most of all where the measured one is near zero.", "At Ca and In, a coarser mesh of k-points may change the gradient by up to a quarter, or by 0.04 × 10²¹ V/m² where it is small."]}, "run_times": {"this_property": ["r²SCAN single point with electric field gradients (8 atoms, 2,592 k-points): 4.3 min on 4 vCPUs (Intel Xeon).", "r²SCAN single point with electric field gradients on a coarser k-mesh as a check (8 atoms, 1,344 k-points): 2.3 min on 4 vCPUs (Intel Xeon).", "r²SCAN single point (8 atoms, 648 k-points): 1.8 min on 4 vCPUs (Intel Xeon).", "Together these used 34 vCPU-minutes."]}}